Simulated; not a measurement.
{"property": "capture of carriers at a defect's level", "host": "monoclinic ZrO₂", "formula": "ZrO2", "space_group": "P2_1/c", "defect": "Pd on a site of Zr", "symbol": "Pd_Zr", "level": "(0/-1)", "series": ["Capture at the levels of Pd_Zr in monoclinic ZrO₂", "Capture at the (0/-1) level of Pd_Zr in monoclinic ZrO₂, alone and with a neighbouring defect", "Capture at the (0/-1) level of defects on a site of Zr in monoclinic ZrO₂", "Capture at the (0/-1) level of Pd on a cation's site, in several hosts"], "method": "Every value is calculated by DFT, and not measured, in our plane-wave PAW DFT code. Each is under its method's name: the screened hybrid HSE06; DD-r²SCAN, which is r²SCAN with a share of 1/ε∞ = 0.206 of unscreened exact exchange; the middle-range hybrid HISS; or plain r²SCAN, whose gap is too narrow. The cell has 144 sites, on r²SCAN's lattice, with one mean-value k-point and smooth cutoffs centred on 510 eV (HSE06 and HISS) and 540 eV (DD-r²SCAN and r²SCAN). Each charge's start came from a search of many sites, shapes and spins in r²SCAN and HSE06. HSE06 relaxed those starts. To find two states that a downhill path joins, one charge's structure is then given the other charge and relaxed. Each method relaxed both states at those spins, and followed each along the line through the minima, with closed shells kept unpolarised. Lower electronic states were searched for at both minima's structures, and not at the other points. The points take a looser SCF tolerance than the default, which moved a test's energy by under 0.2 meV. Where the carrier leaves its orbital on the defect, the difference of the two curves is extended as a straight line. Levels have Kumagai and Oba's correction (Phys. Rev. B 89, 195205), and count from that method's own band edges. The ions beyond the cell are added, as a second vibration that a point charge displaces, to the relaxation energies, Huang–Rhys factors, light, barriers and cross-sections. Cross-sections follow Alkauskas, Yan and Van de Walle (Phys. Rev. B 90, 075202), on each method's anharmonic curves. All take HSE06's electron–phonon coupling with the bands within 26 meV of the edge, uncorrected for the cell's charge, and a point charge's Sommerfeld factor at HSE06's harmonic mean mass. That analysis is by our own code. There is no spin–orbit coupling, dispersion term, vibrational entropy or narrowing of the gap by vibrations.", "lab_check": {"result": "This kind missed most of the marks that were set before it was compared with measurements. Only its levels passed. The figures are HSE06's, mostly for Si, Ge and GaN, and no gate oxide or silicon nitride was checked.", "levels": "Passed in HSE06 and DD-r²SCAN, and missed in the other two. 55 of 57 were found, and missed by 0.13 eV on average (10% of the gap), and by up to 0.67. DD-r²SCAN's missed by 0.13, HISS's by 0.18 and r²SCAN's by 0.28. Differences within a host missed by 0.14 eV, which is 90% of their mean size, though those over 0.2 eV had the right sign in 93% of pairs. The only three in oxides (Ga₂O₃ and ZnO) were all about 0.4 eV too shallow (34 to 71% of their depth). HSE06's gaps of GaN and AlN are 8% too narrow, and the other hybrids' 5 to 16% too wide. Oxides' gaps may be further off.", "relaxation_energies": "Missed. 20 were too large by 0.17 eV on average (53% of the measured mean), as an offset and not a factor, and the other hybrids' were larger still. In GaN about 0.07 eV of that comes from how the measured ones are defined. Changes within a host were good to 28%, and those over 0.1 eV had the right sign in 96% of pairs. Ten phonon energies were 37% too low, largely as they leave out the ions beyond the cell.", "light": "Missed. All 16 energies were too low, by 0.45 eV on average (17%; DD-r²SCAN's missed by 12% and HISS's by 11%) and by up to 1.3 in ZnO, though changes over 0.2 eV within a host all had the right sign. Ten widths in GaN were within 11% on average, but their order was unreliable.", "cross_sections": "Missed badly. 30 of 44 got a value. The 16 that release under three times their relaxation energy were off by a median factor of 10, and by up to 10⁵. The other 14 were off by a median factor of about 6,000, and by up to 10¹⁰ or more, nearly all too low, as were all 7 at attractive centres.", "barriers": "Missed. The cross-sections' own had a value for only 11, which missed by 0.02 eV on average, or as much as their size. Of the 16 classical barriers on the curves, 8 were under 0.1 eV, and the rest were 0.12 to 2.3 eV. So a high barrier or a small cross-section here doesn't show that the real capture is slow."}, "known_error": "A random sample, of 69 levels of 25 defects, was repeated in HSE06 in a cell about twice as large, at one k-point. In gaps over 2 eV the levels moved by 0.3% of the gap on average, the relaxation energies by 1.5% of their mean and the barriers by 5% of theirs. In narrower gaps those were 1.3%, 7% and 27%, the last mostly in a few cases. Cross-sections typically moved under twofold, but at worst by over 10⁵ (in Ge). By the later, fuller set of those repeats, about one in nine distances between the minima, and one in seven Huang–Rhys factors, moved by 10% or more. Searching 26 crossings in all coordinates changed their barriers by about 20% of their mean, and lowered 5 by over 0.1 eV. In a small cell, VASP's HSE06 repeated 172 sums of the two relaxation energies to 0.3% of their mean in the wider gaps, and to 0.5% in the narrower. In one more it ended in another electronic state, and was 55% higher. A barrier that rests on an extended curve is rough. Searching 47 defects again, with three times the random moves, found a state that was over 0.1 eV lower at 5 of their 154 stable charges (3%), all in oxides.", "definitions": "Q is the mass-weighted distance along the straight line from the higher charge's minimum (x = 0) to the lower's (x = 1). A charge's relaxation energy is its energy at the other's structure above its own minimum. Its phonon energy is from the cell's curvature along Q about that minimum, and its Huang–Rhys factor counts the phonons in its relaxation. A barrier on the curves is the least classical energy at which the two states meet, with the carrier at its band's edge. Tunnelling or a crossing off the line can make a real activation energy far lower, and a repulsive centre's field adds to it. Marcus's is (released − λ)²/4λ, for the mean relaxation energy λ, where the two are within twofold. A capture is inverted if it releases more than the final charge's relaxation energy. Light's energies are vertical ones, between the level and that band's edge. They're given where they lie in the gap and both charges keep the carrier on the defect, and don't show that it glows. A width is at half height, for a Gaussian. It takes one vibration along the line for all those in the cell, and so is narrower than they would give wherever soft and stiff ones both take part. A cross-section is for direct capture by many phonons alone, into one final structure, and is the coefficient over √(3kT/m), with the density-of-states mass. It leaves out capture through excited or hydrogen-like states, other vibrations, Auger capture and light, so a real one can be far larger. The carrier is taken to be in its band, though many oxides trap holes by themselves. A host's atom between the sites, with an empty site beside it, has sometimes just swung aside by about 1 Å, with its bonds whole. A small v is a vacancy.", "notes_with_values_in_HSE06_unless_they_name_another_method": ["In this host HSE06 traps a hole with no defect, about 0.18 eV from its band's edge. So a defect binds one only by as much as its level is deeper than that."], "band_gap_eV": {"HSE06": 5.29, "DD-r²SCAN": 6.01, "HISS": 6.14, "r²SCAN": 4.15}, "level_above_valence_band_eV": {"HSE06": 2.27, "DD-r²SCAN": 2.53, "HISS": 2.59, "r²SCAN": 1.78}, "distance_between_the_minima_u½Å": {"HSE06": 1.97, "DD-r²SCAN": 1.96, "HISS": 2.02, "r²SCAN": 1.81}, "longest_move_of_an_atom_Å": {"HSE06": 0.24, "DD-r²SCAN": 0.24, "HISS": 0.25, "r²SCAN": 0.22}, "part_of_each_relaxation_energy_from_ions_beyond_the_cell_eV": 0.27, "states": [{"charge": 0, "net_spin_μB": 0, "structure_in_HSE06": "One Pd lies 0.31 Å from a 7-fold site of Zr, with 6 O at 1.93 to 2.16 Å.", "relaxation_energy_eV": {"HSE06": 1.18, "DD-r²SCAN": 1.21, "HISS": 1.33, "r²SCAN": 1.02}, "phonon_energy_meV": {"HSE06": 49, "DD-r²SCAN": 49, "HISS": 51, "r²SCAN": 48}, "Huang_Rhys_factor": {"HSE06": 22.0, "DD-r²SCAN": 22.0, "HISS": 24.0, "r²SCAN": 19.0}}, {"charge": -1, "net_spin_μB": 1, "structure_in_HSE06": "One Pd lies 0.31 Å from a 7-fold site of Zr, with 6 O at 1.97 to 2.25 Å.", "relaxation_energy_eV": {"HSE06": 1.25, "DD-r²SCAN": 1.28, "HISS": 1.4, "r²SCAN": 1.07}, "phonon_energy_meV": {"HSE06": 44, "DD-r²SCAN": 45, "HISS": 46, "r²SCAN": 44}, "Huang_Rhys_factor": {"HSE06": 25.0, "DD-r²SCAN": 26.0, "HISS": 28.0, "r²SCAN": 21.0}}], "electron_capture": {"reaction": "Pd_Zr(0) + e⁻ → Pd_Zr(-1)", "centre": "neutral", "energy_released_eV": {"HSE06": 3.02, "DD-r²SCAN": 3.48, "HISS": 3.54, "r²SCAN": 2.38}, "barrier_rests_on_an_extended_curve_in": "HSE06, DD-r²SCAN, HISS and r²SCAN", "Marcus's_barrier_eV": {"HSE06": 0.67, "DD-r²SCAN": 1.0, "HISS": 0.87, "r²SCAN": 0.42}, "emitted_light_eV": {"HSE06": 1.78, "DD-r²SCAN": 2.2, "HISS": 2.14, "r²SCAN": 1.3}, "its_width_at_0_K_eV": {"HSE06": 0.62, "DD-r²SCAN": 0.63, "HISS": 0.67, "r²SCAN": 0.57}, "absorbed_light_that_frees_the_carrier_eV": {"HSE06": 4.21, "DD-r²SCAN": 4.69, "HISS": 4.87, "r²SCAN": 3.4}, "direct_multiphonon_cross_section_at_300_K_cm²": {"HSE06": 6.7e-21, "DD-r²SCAN": 2.1e-23, "HISS": 1.9e-22, "r²SCAN": 7.7e-19}, "its_range_among_the_hybrids_in_decades": 2.5, "in_HSE06": {"coupling_eV_per_u½Å": 0.019, "coupling_taken_at": "Pd_Zr(-1)", "Sommerfeld_factor_at_300_K": 1.0, "coefficient_at_300_K_cm³_per_s": 4.5e-14, "cross_section_cm²": {"150 K": 1.9e-21, "450 K": 3.7e-20}, "its_activation_energy_near_300_K_eV": 0.09}}, "hole_capture": {"reaction": "Pd_Zr(-1) + h⁺ → Pd_Zr(0)", "centre": "attractive", "energy_released_eV": {"HSE06": 2.27, "DD-r²SCAN": 2.53, "HISS": 2.59, "r²SCAN": 1.78}, "Marcus's_barrier_eV": {"HSE06": 0.23, "DD-r²SCAN": 0.33, "HISS": 0.28, "r²SCAN": 0.13}, "emitted_light_eV": {"HSE06": 1.08, "DD-r²SCAN": 1.32, "HISS": 1.26, "r²SCAN": 0.75}, "its_width_at_0_K_eV": {"HSE06": 0.57, "DD-r²SCAN": 0.58, "HISS": 0.61, "r²SCAN": 0.53}, "absorbed_light_that_frees_the_carrier_eV": {"HSE06": 3.51, "DD-r²SCAN": 3.81, "HISS": 3.99, "r²SCAN": 2.85}, "doubts_on_the_cross_section": "An attractive centre often captures much faster through its hydrogen-like states.", "direct_multiphonon_cross_section_at_300_K_cm²": {"HSE06": 5.4e-19, "DD-r²SCAN": 4e-20, "HISS": 1.5e-19, "r²SCAN": 7.4e-18}, "its_range_among_the_hybrids_in_decades": 1.1, "in_HSE06": {"coupling_eV_per_u½Å": 0.0012, "coupling_taken_at": "Pd_Zr(0)", "Sommerfeld_factor_at_300_K": 13.0, "coefficient_at_300_K_cm³_per_s": 3.5e-12, "cross_section_cm²": {"150 K": 4e-19, "450 K": 1.1e-18}, "its_activation_energy_near_300_K_eV": 0.03}}, "agreement_between_methods": {"the_level_lies": {"in the gap's lower half": "HSE06, DD-r²SCAN, HISS and r²SCAN"}, "the_lower_barrier_on_the_curves_is": {"the hole's": "HSE06, DD-r²SCAN, HISS and r²SCAN"}, "the_electron's_capture_is": {"inverted": "HSE06, DD-r²SCAN, HISS and r²SCAN"}, "the_hole's_capture_is": {"inverted": "HSE06, DD-r²SCAN, HISS and r²SCAN"}, "range_of_λ_among_the_hybrids_as_percent_of_its_mean": 12}, "atoms_in_HSE06": {"orbital_that_takes_the_carrier": "By Löwdin's projections at x = 0.5 and one k-point, which can make like atoms differ, it has 45% on Pd1 (mostly d), 15% on O4 (mostly p) and 12% on O3 (mostly p), and 1% on the half of the atoms that is furthest from the defect.", "bonds_and_near_distances_that_change_most_Å_from_0_to_-1": ["O3–Pd1 2.032 → 2.252", "O4–Pd1 2.035 → 2.242", "Zr4–O4 2.128 → 1.999", "O4–Zr3 2.190 → 2.081", "Zr2–O3 2.300 → 2.198", "Zr1–O3 2.217 → 2.124"], "columns": "atom | place at x = 0, in Å from the defect's middle | move to x = 1, in Å | moments at x = 0 and 1, in μB | Bader charges likewise", "nearest_atoms": ["Pd1 | 0.00 0.00 0.00 | 0.00 0.02 0.01 | 0.00 0.65 | 1.57 1.37", "O1 | -0.70 -0.79 -1.62 | -0.01 -0.01 -0.01 | 0.00 0.02 | -1.11 -1.16", "O2 | -1.67 1.00 -0.05 | -0.03 0.01 0.00 | 0.00 0.02 | -1.14 -1.18", "O3 | 1.10 1.41 -0.97 | 0.18 0.14 -0.07 | 0.00 0.10 | -1.23 -1.31", "O4 | -1.00 -1.50 0.95 | -0.08 -0.16 0.07 | 0.00 0.12 | -1.17 -1.24", "O5 | 1.59 -1.18 -0.64 | 0.04 0.00 -0.04 | 0.00 0.01 | -1.25 -1.29", "O6 | 0.77 1.21 1.61 | 0.01 0.07 0.01 | 0.00 0.01 | -1.26 -1.29", "Zr1 | 2.76 0.31 -1.93 | 0.00 0.02 0.00 | 0.00 0.00 | 2.73 2.73", "Zr2 | 2.29 2.44 0.71 | 0.02 0.02 -0.03 | 0.00 0.00 | 2.73 2.73", "Zr3 | -0.29 -2.23 2.89 | -0.04 -0.02 -0.02 | 0.00 0.01 | 2.72 2.72", "Zr4 | -2.75 -2.67 0.67 | -0.01 -0.03 0.04 | 0.00 0.01 | 2.73 2.71", "O7 | -2.01 -3.36 2.53 | -0.04 -0.06 0.06 | 0.00 0.01 | -1.34 -1.34"]}, "curves_in_HSE06": {"columns": "x | Q in u½Å | the cell's energy in eV above its own minimum, of Pd_Zr(0) | of Pd_Zr(-1). Brackets mark a point that the curve leaves out, as one charge's electrons are changing their state there or before it, and a dash one that wasn't obtained.", "points": ["-1.33 | -2.62 | 2.641 | –", "-1.02 | -2.01 | 1.434 | –", "-0.71 | -1.39 | 0.629 | –", "-0.37 | -0.73 | 0.162 | (1.697)", "0.00 | 0.00 | 0.000 | 0.976", "0.25 | 0.49 | 0.065 | 0.537", "0.50 | 0.98 | 0.248 | 0.233", "0.75 | 1.47 | 0.535 | 0.057", "1.00 | 1.97 | 0.915 | 0.000", "1.39 | 2.73 | 1.670 | 0.133", "1.83 | 3.60 | 2.729 | 0.591", "2.29 | 4.50 | (3.969) | 1.393", "2.78 | 5.46 | (5.280) | 2.593"]}, "host_crystal": {"primitive_cell_Å": ["5.1534 0.0000 -0.0098", "0.0000 5.2249 0.0000", "-0.8617 0.0000 5.2606"], "supercell_matrix": [[-1, -2, -1], [1, -2, 1], [-2, 1, 1]], "nearest_image_Å": 12.5, "means_over_directions_in_r²SCAN": {"optical_permittivity": 4.86, "static_permittivity": 20.1, "mean_longitudinal_optical_phonon_meV": 87}, "masses_of_one_band_and_valley_in_HSE06": {"electron": {"density_of_states": 3.1, "harmonic_mean": 1.4}, "hole": {"density_of_states": 3.3, "harmonic_mean": 2.6}}}, "run_times": ["HSE06 relaxation and search for lower electronic states in our DFT code, 3 runs (144 atoms): 24 to 38 s each on one H100.", "HSE06 in our DFT code: both charges' relaxations, the points of both curves, and the searches for lower electronic states (144 atoms): 179 s on one H100.", "HSE06 relaxation of the perfect supercell, and band edges in the primitive cell, in our DFT code (144 atoms): 16 s on one H200.", "HSE06 electron–phonon couplings with the band edges in our DFT code (144 atoms): 123 s on one H100.", "DD-r²SCAN in our DFT code: both charges' relaxations, the points of both curves, and the searches for lower electronic states (144 atoms): 232 s on one H100.", "DD-r²SCAN relaxation of the perfect supercell, and band edges in the primitive cell, in our DFT code (144 atoms): 24 s on one H200.", "HISS in our DFT code: both charges' relaxations, the points of both curves, and the searches for lower electronic states (144 atoms): 262 s on one H100.", "HISS relaxation of the perfect supercell, and band edges in the primitive cell, in our DFT code (144 atoms): 33 s on one H200.", "r²SCAN in our DFT code: both charges' relaxations, the points of both curves, and the searches for lower electronic states (144 atoms): 780 s on 32 vCPUs (AMD EPYC 9755).", "r²SCAN relaxation of the perfect supercell, and band edges in the primitive cell, in our DFT code (144 atoms): 12 s on 32 vCPUs (AMD EPYC)."]}